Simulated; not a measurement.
{"formula": "Ba4Zr3O10", "space_group": "I4/mmm", "property": "point defect", "of": {"defect": "interstitial Ba"}, "method": {"name": "r²SCAN supercell at one k-point, searched from several starting structures in PBEsol, relaxed in VASP, given its energies by single points in our DFT code, corrected for its size, and set against HSE06's band edges", "program": "VASP 6.6.1 for the supercells' structures, with our DFT code for their energies, our DFT code for the band edges and the permittivity, and pydefect 0.10.1 for the correction", "known_error": "This sort of defect wasn't checked systematically, but donors' levels deeper than 0.1 eV were 0.4 eV from measured ones on average, and anion vacancies' 0.6 eV; formation energies were 0.5 eV off for Schottky and Frenkel pairs, nearly all in halides, and a like calculation of neutral oxygen vacancies was 0.8 eV off. All those tests but the oxygen vacancies' had VASP's energies for the supercells, and not our DFT code's. The cells weren't relaxed again in our DFT code, which would usually change the energies only slightly."}, "notes": ["Charges from +2 to 0 were calculated, in a supercell of 85 atoms whose images lie 9.4 Å apart. There, at one mean-value k-point, away from Γ, VASP relaxed six defect structures with PBEsol, and then, with r²SCAN, the best at each charge that the defect held. A relaxation stops, often at its first step in the second functional, once it is predicted to gain under 4 meV more in the first or 8 meV in the second, and that gain is counted. One that runs out of steps may have up to 50 meV left. The size correction (after Kumagai and Oba) uses a static permittivity of 28 to 47 by axis.", "Only its likeliest places were calculated, so a lower one may have been missed. Only the nearest neighbours are listed, so longer bonds may be left out. HSE06 often makes so wide a gap too narrow, by a few tenths of an eV or, in the widest, by over 2 eV, so levels may lie further from one edge or both than is given, and one just inside the true gap may be missed. The edges' error also passes into the formation energies of charged states, and of those with a shallow or localised carrier.", "The remaining notes are on the crystal's structure and ground state.", "The gap in r²SCAN is typically 20 to 30% too narrow, by our tests."], "caution": "Some of these results are doubtful; see the notes after them.", "values": {"host_band_gap_eV": 4.69, "stable_charges": [2, 1], "further_charges_may_be_stable": true, "transition_levels": [{"charges": "+2/+1", "above_valence_band_eV": null, "below_conduction_band_eV": null}], "formation_energy_with_fermi_level_at_valence_band_top_eV": {"+2": -4.08, "+1": null}, "formation_energy_with_fermi_level_in_mid_gap_eV": 0.6, "growth_for_these_energies": {"favours_the_defect": "most", "chemical_potentials_from_elements_at_0_K_eV": {"Ba": 0.0}, "in_equilibrium_with": ["elemental Ba"]}, "opposite_growth": {"chemical_potentials_from_elements_at_0_K_eV": {"Ba": -4.62}, "in_equilibrium_with": ["O₂ gas at 1000 K and 1 bar", "solid BaZrO₃ from the Materials Project"], "adds_to_formation_energy_eV": 4.62}, "unpaired_electrons": {"+2": 0, "+1": 1}}, "structure": {"cell": {"a": 4.204, "c": 30.258}, "sites": [["Ba", "4e", 0, 0, 0.2963], ["Ba", "4e", 0, 0, 0.4311], ["Zr", "2a", 0, 0, 0], ["Zr", "4e", 0, 0, 0.1399], ["O", "4c", 0, 0.5, 0], ["O", "4e", 0, 0, 0.0695], ["O", "4e", 0, 0, 0.2089], ["O", "8g", 0, 0.5, 0.139]], "relaxed_in": "r²SCAN", "starting_structure": "a calculated one from the Alexandria database"}, "ground_state": {"method": "r²SCAN", "program": "our DFT code", "energy_above_hull_meV_per_atom": 0, "magnetic_order": "none"}, "notes_on_the_results": {"notes": ["Aligned by the mean electrostatic potential, HSE06's valence-band top lies 0.72 eV below r²SCAN's, and its conduction-band bottom 0.28 eV above r²SCAN's, whose gap is 3.69 eV with the supercell's settings. Unless it is said below, a deep level stays put while those edges move, so its depth changes by that edge's shift.", "The formation energies and levels are from single points in our DFT code with r²SCAN, at the same k-point, on the structures that VASP relaxed: the perfect cell's and the defect's at charges of +2, +1 and 0, and also as the trapped electron distorts it. The elements' energies are our DFT code's too, as the chemical potentials are. The structures, the spins, the orbitals that decide which states count, the band masses and the relaxation that follows a capture are VASP's. So are r²SCAN's own gap and band edges above.", "It isn't known whether the defect can turn negative.", "At a charge of +2, it has 6 O at 2.58 to 2.93 Å and 4 Ba at 3.03 to 3.07 Å. At a charge of +1 the defect has the localised electron. 27% of its orbital is on one Ba, with 14% in all on two more Ba nearby. The first Ba's 6 bonds to O, of 2.58 to 2.93 Å, change by between −0.02 and +0.11 Å.", "The following capture's numbers are only for information, and aren't settled, since the energy of one of its two charges isn't. At a charge of +1 the defect can capture a hole from the valence-band top, which frees 4.43 eV. The atoms then move, by 1.3 amu^½ Å in mass-weighted distance, and give 0.58 eV to phonons, so the emission peaks at 3.85 eV. Of that relaxation, 0.31 eV is the correction for the cell's size, mostly for the ions' polarisation beyond it. The motion and its forces are only those within the cell. By the forces that set off that motion, the phonons' mean energy is 57 meV, and so the Huang–Rhys factor is 10. That makes the band 0.43 eV wide at half its height in the cold, and 0.48 eV at 300 K. The two states' parabolas cross 6.4 eV up, which is the classical barrier to capture without light. Any error in HSE06's gap passes into these energies.", "These further numbers aren't settled. A state at a charge of 0 isn't counted, since this method can't put a further, loosely held electron on the same footing as the trapped first one. If it is counted, then by r²SCAN's own states, at +2, +1 and 0, without the trapped one, (+1/0) lies 0.07 eV below the conduction-band bottom.", "At a charge of +1 the electron is loosely trapped. In our tests such ones came out up to 1.1 eV deeper than in HSE06, so that charge's energy and levels aren't settled. Whether a charge more negative than +1 is stable isn't known, since that turns on an energy that this method can't give.", "These numbers aren't settled, and are only for information. With the Fermi level at the valence-band top, the formation energy came out at 0.35 eV at a charge of +1 and 5.03 eV or less at 0. A bound isn't a run's energy, but that of the next charge with a weakly bound carrier added. A localised carrier's energy is from an orbital of the distorted cell without it, and moves with its band edge from r²SCAN to HSE06. Counted from the valence-band top, the runs put the level (+2/+1) at 4.43 eV.", "O₂ is taken as no richer than at 1000 K and 1 bar, and all else is at 0 K. With the Fermi level less than 2.04 eV above the valence-band top its energy is below zero, so it would form until it had pushed the Fermi level back."]}, "run_times": {"this_property": ["Our DFT code, r²SCAN single point, 6 runs: from 16 s (17 atoms, 49 k-points) to 2.6 min (86 atoms, 1 k-point, spin-polarised, charged cell) on 4 vCPUs (Intel Xeon), summing to 7.4 min.", "Our DFT code, HSE06 single point with band energies (17 atoms, 25 k-points, bands at 3 k-points): 31 s on 16 vCPUs (AMD EPYC).", "Our DFT code, r²SCAN single point with band energies (17 atoms, 81 k-points, bands at 4 k-points): 5 s on 16 vCPUs (AMD EPYC).", "Our DFT code, r²SCAN single point with band energies (17 atoms, 81 k-points, bands at 15 k-points): 33 s on 4 vCPUs (Intel Xeon).", "Our DFT code, r²SCAN DFPT Γ-point phonons, permittivity and Born charges with their ground state (17 atoms, 49 k-points, further k-points of its own for the field's response): 30 s on 16 vCPUs (AMD EPYC).", "pydefect, finite-size charge corrections, 11 runs: 2 to 15 s each on 4 vCPUs, summing to 61 s.", "Its runs, timed or not, include those on the perfect crystal, and any on an element, but not those behind its hull of competing phases."]}}